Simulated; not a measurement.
{"film": "amorphous ZrO₂", "guest": "Ta", "charge": "+5", "method": "Plane-wave PAW DFT in our DFT code, at Γ, in fixed periodic cells with one added atom of the guest. Many starts were proposed by a learned potential, and r²SCAN found every structure here, with a cutoff of 330 eV, coarse grids and a held total spin. Energies are single points at those structures, with a free spin and the program's search for lower electronic states, in r²SCAN, r²SCAN+rVV10 and PBEsol at 570 eV, and in HSE06 and DD-PBE0 at 510 eV. (The cutoffs are smooth, and the program's warnings quote their upper ends, 10% higher.) Another method may prefer another site, spin or path than r²SCAN's. DD-PBE0 is PBE0 with 1/ε∞ of exact exchange, here 0.22. A full shell with a wide gap was tested for a magnetic state only in r²SCAN. There is no spin–orbit coupling, and no thermal or zero-point term. A cell's highest filled and lowest empty Kohn–Sham levels are given where they lie at the guest, shifted for its images, which can put them outside the gap.", "cells": "The film is modelled by 6 periodic cells, with no surface, which were chosen from 12 for a low energy and a wide gap. First the learned potential PET-MAD-S 1.6 quenched them from the melt at a median rate of about 70 K/ps, with springs to keep hot anions from pairing. r²SCAN, in an earlier build of our DFT code, then aged each by keeping whichever of over 100 local disturbances lowered it, and r²SCAN+rVV10 relaxed it to zero stress. This record uses 3 of them.", "check_against_measurements": "This film and charge haven't been checked. In the method's main check, which it missed, singly charged ions' barriers in SiO₂ and As₂Se₃ were about a quarter too low. Six looser comparisons were from 56% too low to 31% too high, and four disputed or doubtful measurements were missed by factors of 2 to 9.", "known_errors": "Cells' barriers scatter by a median 21% of their mean. A missed chain leaves a barrier too high, and a missed site too low. Searched twice as hard from another seed, 11 barriers under 2.8 eV moved by a mean of 7% (37% at worst). Higher ones are usually too high: 11 moved by a mean of 12% (39% at worst), mostly downwards. The RPA, at r²SCAN's structures, differed from 113 full shells' barriers by a mean of 4%, and VASP's r²SCAN from 14 barriers by 1%. In cells four times as large, 9 barriers at charge +1 moved by a mean of 1.4%, and 3 other saddles weren't found again. Real films have rarer and deeper traps, and other defects, than a few small cells do.", "film_alone": {"atoms_in_a_cell": {"O": 72, "Zr": 36}, "density_g_per_cm3": 5.51, "r²SCAN_permittivity_at_Γ_as_a_median_of_three_cells": {"static": 21.48, "optical": 4.61}, "gap_at_Γ_eV": {"r²SCAN": 4.1, "r²SCAN+rVV10": 4.09, "PBEsol": 3.59, "HSE06": 5.17, "DD-PBE0": 5.66}}, "definitions": "A cell's barrier is the highest top on the lowest chain of hops found that takes the guest from its lowest site to a site at least 10 Å away, and counts from the lowest site. The search, in r²SCAN, pulled the guest from the low sites in many directions, ran elastic bands between some of them, converged the saddles that mattered, and relaxed to both sides of each. The other methods were run only at the first site and r²SCAN's one or two highest tops, so they can miss their own highest. It's that atom's own barrier, with no field and no other defect. The charge is the whole cell's, and the barrier has no correction for its images. The film's strain energy is that of its atoms as they stand, with the guest taken away, over the untouched film. Its lasting change compares the last site with the first, each emptied and relaxed. Two of the film's atoms count as bonded up to 0.33 Å over their covalent radii's sum, unless both are Si, Ge, B or P and they share two or more N, O or C neighbours. A bond is listed as broken or made only if their distance also changes by over 0.5 Å, and a metal's contacts with metals, Si or Ge aren't listed.", "this_charge's_mean_energy_over_the_stablest_at_mid-gap_eV": {"r²SCAN": 0.0, "HSE06": 0.0}, "methods_spread_percent_of_r²SCAN's": 10, "methods_agree_on_the_cells'_order": true, "rates": {"about": "log₁₀ of the rate a second of such a move, from each method's mean barrier, with an assumed prefactor of 10¹³ a second, no field, and the film and the charge unchanged. An error of 0.2 eV is 1.5 powers of ten at 400 °C.", "100 °C": {"r²SCAN": -55.5, "r²SCAN+rVV10": -55.2, "PBEsol": -50.2, "HSE06": -57.2, "DD-PBE0": -56.8, "r²SCAN's_slowest_and_fastest_cells": [-65.8, -48.2]}, "400 °C": {"r²SCAN": -25.0, "r²SCAN+rVV10": -24.8, "PBEsol": -22.0, "HSE06": -25.9, "DD-PBE0": -25.7, "r²SCAN's_slowest_and_fastest_cells": [-30.7, -20.9]}}, "by_cell": {"cell 1": {"search": "7 paths that a learned potential proposed, 256 pulls and 13 bands met 209 sites and 41 converged saddles, in 14,386 force calls, of which the last 5,284 gained little or nothing.", "r²SCAN": {"lowest_site": {"film's_bonds_changed": {"broken": {"Zr–O": 7}, "made": {"Zr–O": 7}}, "neighbours_Å": "O 1.91, O 1.97, O 2.01, O 2.02, O 2.05, O 2.05", "guest's_Bader_charge_e": 2.99, "cell's_moment_μB": 0, "film's_strain_energy_eV": 10.75, "atoms_within_3.6_Å_of_the_guest_xyz": "O 1.75 0.45 -0.64; O 0.38 1.33 1.41; O -0.49 0.65 -1.84; O -0.25 -1.76 -0.95; O -1.96 0.34 0.48; O 0.80 -1.29 1.38; Zr -0.85 -1.19 -2.84; Zr 1.18 -3.02 -0.14; Zr 1.67 0.12 2.85; Zr -1.59 1.47 2.50; Zr 1.68 1.03 -2.69; Zr 2.40 2.47 0.25; O -2.38 -2.24 1.37"}, "highest_top": {"distance_from_the_lowest_site_Å": 6.0, "film's_bonds_changed_since_then": {"broken": {"Zr–O": 10}, "made": {"Zr–O": 8}}, "neighbours_Å": "O 1.93, O 2.00, O 2.02, O 2.03, O 2.03, O 2.10, O 2.58", "guest's_Bader_charge_e": 2.98, "cell's_moment_μB": 0, "lowest_empty_level": {"over_the_film's_valence_edge_eV": 2.6, "share_on_the_guest": 0.48}, "film's_strain_energy_eV": 12.48, "atoms_within_3.6_Å_of_the_guest_xyz": "O 1.90 0.30 -0.20; O -1.19 -1.05 -1.22; O -0.27 -1.59 1.23; O -0.21 1.42 -1.44; O -1.73 0.94 0.49; O 0.46 1.54 1.35; O 0.98 -2.17 -0.99; Zr -0.75 2.93 0.11; Zr -2.95 0.07 -0.93; Zr 2.69 -1.68 -0.11; Zr -1.19 -3.00 -0.17; O -2.91 -1.39 0.90; O -0.03 -0.07 3.35; Zr -1.78 -1.01 2.72; Zr 2.61 1.49 1.61; O 1.49 0.38 -3.05; Zr 1.76 2.25 -2.04"}, "hops": [{"top_eV": 3.1, "neighbours_at_the_top_Å": "O 1.84, O 1.87, O 1.92, O 1.93, O 2.05", "next_site_eV": 2.41, "neighbours_there_Å": "O 1.82, O 1.84, O 1.90, O 1.95, O 2.12, O 2.80", "guest_moves_Å": 3.0, "film's_largest_move_Å": 2.5, "lesser_sites_passed": 9}, {"top_eV": 3.34, "neighbours_at_the_top_Å": "O 1.80, O 1.89, O 1.91, O 1.97, O 2.19", "next_site_eV": 0.91, "neighbours_there_Å": "O 1.91, O 1.95, O 2.05, O 2.09, O 2.16, O 2.21, O 2.21, O 2.87", "guest_moves_Å": 1.9, "film's_largest_move_Å": 2.4, "lesser_sites_passed": 1}, {"top_eV": 4.11, "neighbours_at_the_top_Å": "O 1.87, O 2.01, O 2.01, O 2.03, O 2.06, O 2.16, O 2.78", "next_site_eV": 3.4, "neighbours_there_Å": "O 1.96, O 1.97, O 1.99, O 2.00, O 2.03, O 2.04, O 2.90", "guest_moves_Å": 3.8, "film's_largest_move_Å": 2.9, "lesser_sites_passed": 6}, {"top_eV": 4.53, "neighbours_at_the_top_Å": "O 1.93, O 2.00, O 2.02, O 2.03, O 2.03, O 2.10, O 2.58", "next_site_eV": 3.27, "neighbours_there_Å": "O 1.92, O 1.93, O 1.96, O 2.00, O 2.03, O 2.06", "guest_moves_Å": 2.8, "film's_largest_move_Å": 1.7, "lesser_sites_passed": 4}, {"top_eV": 3.92, "neighbours_at_the_top_Å": "O 1.91, O 1.92, O 1.97, O 2.04, O 2.23, O 2.30, O 2.37", "next_site_eV": 2.45, "neighbours_there_Å": "O 1.90, O 1.94, O 1.95, O 2.02, O 2.17, O 2.24, O 2.24", "guest_moves_Å": 1.6, "film's_largest_move_Å": 0.8}, {"top_eV": 3.73, "neighbours_at_the_top_Å": "O 1.82, O 1.89, O 1.94, O 1.95, O 2.02, O 2.70", "next_site_eV": 1.27, "neighbours_there_Å": "O 1.91, O 1.93, O 1.93, O 1.95, O 2.12, O 2.17", "guest_moves_Å": 2.5, "film's_largest_move_Å": 2.6, "lesser_sites_passed": 4}], "film's_bonds_changed_at_the_end": {"broken": {"Zr–O": 14}, "made": {"Zr–O": 15}}, "lasting_change_in_the_film_eV": 2.59}}, "cell 2": {"search": "4 paths that a learned potential proposed, 153 pulls and 6 bands met 131 sites and 22 converged saddles, in 9,057 force calls, of which the last 4,893 gained little or nothing.", "r²SCAN": {"lowest_site": {"film's_bonds_changed": {"broken": {"Zr–O": 5}, "made": {"Zr–O": 5}}, "neighbours_Å": "O 1.87, O 1.89, O 2.00, O 2.06, O 2.12, O 2.15", "guest's_Bader_charge_e": 3.02, "cell's_moment_μB": 0, "film's_strain_energy_eV": 10.1, "atoms_within_3.6_Å_of_the_guest_xyz": "O -1.34 -0.13 -1.30; O 0.82 1.47 -0.85; O 1.21 -1.47 -0.61; O 0.81 0.90 1.67; O -0.70 -1.66 1.12; O -1.60 1.21 0.78; Zr 1.27 2.94 0.60; Zr -2.44 1.87 -1.23; Zr 0.36 -3.30 0.38; Zr -0.95 1.50 2.85"}, "highest_top": {"distance_from_the_lowest_site_Å": 3.3, "film's_bonds_changed_since_then": {"broken": {"Zr–O": 7}, "made": {"Zr–O": 5}}, "neighbours_Å": "O 1.97, O 1.98, O 1.98, O 2.01, O 2.11, O 2.12, O 2.31", "guest's_Bader_charge_e": 2.95, "cell's_moment_μB": 0, "lowest_empty_level": {"over_the_film's_valence_edge_eV": 2.29, "share_on_the_guest": 0.35}, "film's_strain_energy_eV": 12.9, "atoms_within_3.6_Å_of_the_guest_xyz": "O -0.93 -1.09 1.36; O 0.93 0.67 1.61; O 0.88 -1.56 -0.85; O -0.49 0.94 -1.71; O 1.69 1.10 -0.63; O -1.04 1.70 0.71; O -2.28 -0.27 -0.28; Zr 0.84 2.74 0.58; Zr -2.21 -2.31 0.05; Zr -2.52 0.61 1.89; Zr -2.17 2.14 -1.05; Zr 3.04 -0.71 -0.85; Zr 1.24 1.43 -2.82; O -1.81 -2.20 -1.97"}, "hops": [{"top_eV": 5.83, "neighbours_at_the_top_Å": "O 1.97, O 1.98, O 1.98, O 2.01, O 2.11, O 2.12, O 2.31", "next_site_eV": 3.81, "neighbours_there_Å": "O 1.95, O 1.97, O 2.09, O 2.09, O 2.10, O 2.13, O 2.19", "guest_moves_Å": 3.1, "film's_largest_move_Å": 3.0, "lesser_sites_passed": 6}, {"top_eV": 4.44, "neighbours_at_the_top_Å": "O 1.91, O 1.97, O 2.05, O 2.05, O 2.05, O 2.10, O 2.79, O 2.89", "next_site_eV": 3.86, "neighbours_there_Å": "O 1.95, O 2.00, O 2.01, O 2.05, O 2.11, O 2.14, O 2.17", "guest_moves_Å": 1.1, "film's_largest_move_Å": 0.9}, {"top_eV": 4.77, "neighbours_at_the_top_Å": "O 1.82, O 1.94, O 1.96, O 2.00, O 2.03, O 2.64", "next_site_eV": 2.12, "neighbours_there_Å": "O 1.93, O 1.98, O 2.00, O 2.04, O 2.07, O 2.14, O 2.79, O 2.92", "guest_moves_Å": 3.0, "film's_largest_move_Å": 1.1, "lesser_sites_passed": 3}, {"top_eV": 3.29, "neighbours_at_the_top_Å": "O 1.85, O 1.90, O 1.93, O 1.98, O 2.02, O 2.67", "next_site_eV": 2.71, "neighbours_there_Å": "O 1.89, O 1.89, O 1.96, O 1.97, O 2.01, O 2.19", "guest_moves_Å": 1.6, "film's_largest_move_Å": 1.4, "lesser_sites_passed": 3}, {"top_eV": 4.1, "neighbours_at_the_top_Å": "O 1.89, O 1.89, O 1.89, O 1.98, O 2.02, O 2.61", "next_site_eV": 2.31, "neighbours_there_Å": "O 1.88, O 1.93, O 1.98, O 1.99, O 2.05, O 2.06", "guest_moves_Å": 2.8, "film's_largest_move_Å": 1.5, "lesser_sites_passed": 2}, {"top_eV": 3.14, "neighbours_at_the_top_Å": "O 1.85, O 1.90, O 1.92, O 2.00, O 2.07, O 2.47, O 2.82", "next_site_eV": 2.7, "neighbours_there_Å": "O 1.83, O 2.00, O 2.00, O 2.08, O 2.12, O 2.13, O 2.15", "guest_moves_Å": 1.2, "film's_largest_move_Å": 1.1}], "film's_bonds_changed_at_the_end": {"broken": {"Zr–O": 8}, "made": {"Zr–O": 11}}, "lasting_change_in_the_film_eV": -0.6}}, "cell 3": {"search": "282 pulls and 12 bands met 244 sites and 17 converged saddles, in 17,785 force calls, of which the last 3,731 gained little or nothing.", "r²SCAN": {"first_site": {"film's_bonds_changed": {"broken": {"Zr–O": 24}, "made": {"Zr–O": 23}}, "neighbours_Å": "O 1.86, O 2.00, O 2.00, O 2.04, O 2.07, O 2.39, O 2.47", "guest's_Bader_charge_e": 2.97, "cell's_moment_μB": 0, "lowest_empty_level": {"over_the_film's_valence_edge_eV": 2.98, "share_on_the_guest": 0.37}, "film's_strain_energy_eV": 10.83, "atoms_within_3.6_Å_of_the_guest_xyz": "O -1.33 0.34 1.25; O 0.58 1.87 0.37; O 1.52 -0.29 1.27; O -0.12 -2.02 0.29; O -0.32 -0.64 -1.95; O -1.29 1.49 -1.36; O 2.03 -0.41 -1.35; O -2.77 -0.89 -0.61; Zr 0.41 2.79 -1.46; Zr -1.19 -2.51 -1.56; Zr -0.65 2.23 2.31; Zr 1.20 -2.41 1.95; Zr -3.10 1.42 -0.30; Zr 3.52 -0.01 0.06; O 0.32 -1.10 3.40"}, "highest_top": {"distance_from_the_lowest_site_Å": 7.7, "film's_bonds_changed_since_then": {"broken": {"Zr–O": 29}, "made": {"Zr–O": 25}}, "neighbours_Å": "O 1.87, O 1.96, O 1.99, O 2.05, O 2.09, O 2.25, O 2.54", "guest's_Bader_charge_e": 2.92, "cell's_moment_μB": 0, "lowest_empty_level": {"over_the_film's_valence_edge_eV": 2.98, "share_on_the_guest": 0.27}, "film's_strain_energy_eV": 15.29, "atoms_within_3.6_Å_of_the_guest_xyz": "O -1.05 -0.03 1.54; O -0.82 0.00 -1.78; O 1.20 -0.60 1.46; O -0.50 -1.98 -0.02; O -0.84 1.91 -0.08; O 1.85 -0.83 -0.98; O 1.82 1.76 -0.21; Zr -0.41 -1.97 2.06; Zr 2.84 0.42 1.01; Zr -0.47 2.20 -2.09; Zr 0.90 -0.92 -2.89; O 1.15 1.14 -2.75; Zr -1.09 2.14 2.29"}, "hops": [{"top_eV": 3.19, "neighbours_at_the_top_Å": "O 1.88, O 1.89, O 1.90, O 1.99, O 2.00, O 2.95", "next_site_eV": 1.5, "neighbours_there_Å": "O 1.89, O 1.93, O 1.97, O 1.98, O 2.00, O 2.20", "guest_moves_Å": 2.6, "film's_largest_move_Å": 1.6, "lesser_sites_passed": 7}, {"top_eV": 4.63, "top_is": "the highest point of a pull or a band, as no saddle converged", "neighbours_at_the_top_Å": "O 1.92, O 1.95, O 1.99, O 2.00, O 2.07, O 2.17, O 2.70", "next_site_eV": 1.92, "neighbours_there_Å": "O 1.93, O 1.95, O 1.99, O 2.01, O 2.02, O 2.08", "guest_moves_Å": 2.2, "film's_largest_move_Å": 2.3, "lesser_sites_passed": 1}, {"top_eV": 3.77, "top_is": "the highest point of a pull or a band, as no saddle converged", "neighbours_at_the_top_Å": "O 1.82, O 1.84, O 1.93, O 1.95, O 2.57, O 2.77, O 2.85", "next_site_eV": 0.11, "neighbours_there_Å": "O 1.91, O 1.91, O 1.99, O 2.03, O 2.20, O 2.25, O 2.32", "guest_moves_Å": 1.9, "film's_largest_move_Å": 1.6, "lesser_sites_passed": 4}, {"top_eV": 4.83, "neighbours_at_the_top_Å": "O 1.87, O 1.96, O 1.99, O 2.05, O 2.09, O 2.25, O 2.54", "next_site_eV": 3.44, "neighbours_there_Å": "O 1.91, O 1.95, O 1.95, O 1.97, O 2.05, O 2.27", "guest_moves_Å": 4.0, "film's_largest_move_Å": 3.1, "lesser_sites_passed": 4}, {"top_eV": 4.58, "neighbours_at_the_top_Å": "O 1.86, O 1.88, O 1.93, O 1.99, O 2.08", "next_site_eV": 1.87, "neighbours_there_Å": "O 1.88, O 1.97, O 2.01, O 2.05, O 2.07, O 2.20", "guest_moves_Å": 0.8, "film's_largest_move_Å": 2.3, "lesser_sites_passed": 1}, {"top_eV": 4.07, "neighbours_at_the_top_Å": "O 1.90, O 1.92, O 2.04, O 2.11, O 2.13, O 2.26, O 2.48", "next_site_eV": 4.01, "neighbours_there_Å": "O 1.90, O 1.95, O 1.97, O 2.09, O 2.12, O 2.17, O 2.85", "guest_moves_Å": 0.6, "film's_largest_move_Å": 1.6}], "film's_bonds_changed_at_the_end": {"broken": {"Zr–O": 45}, "made": {"Zr–O": 44}}, "lasting_change_in_the_film_eV": 3.09}}}, "doubts": ["Some of these results are doubtful; see the notes after them."], "notes_on_the_results": {"doubts": ["In cell 1 the guest leaves the film damaged, so a lower way probably exists, which may be a collective one.", "In the single step over the highest top in cell 2, one of the film's atoms moves 2.1 Å, and the guest only 0.1 Å. That may be what frees the guest, or a lower chain may avoid it.", "In cell 3 the guest leaves the film damaged, so a lower way probably exists, which may be a collective one."]}, "run_times": ["further relaxations at one charge, in r²SCAN at the searches' cutoff, in our DFT code, 3 runs (109 atoms): 53 to 85 s each on one H100.", "a stretch of the search for hops, in r²SCAN at the searches' cutoff, in our DFT code, 10 runs (109 atoms): 312 to 2,300 s each on one H100.", "searches for saddles and their ends with a learned potential, and not DFT, 8 runs (109 atoms): 514 to 923 s each on one shared H100.", "saddles from proposed paths, in r²SCAN at the searches' cutoff, in our DFT code, 2 runs (109 atoms): 111 to 226 s each on one H100.", "bands that could complete a lower chain, in r²SCAN at the searches' cutoff, in our DFT code, 3 runs (109 atoms): 51 to 53 s each on one H100.", "single points in r²SCAN, with the search for lower states, in our DFT code, 13 runs (108 to 109 atoms): 176 to 669 s each on 8 vCPUs (AMD EPYC 9755).", "single points in r²SCAN, then r²SCAN+rVV10, then PBEsol, with the search for lower states, in our DFT code, 7 runs (109 atoms): 119 to 181 s each on 8 vCPUs (AMD EPYC 9755).", "single points in HSE06, then DD-PBE0, with the search for lower states, in our DFT code, 7 runs (109 atoms): 16 to 27 s each on one H100.", "relaxations of the film with the guest taken out, in r²SCAN at the searches' cutoff, in our DFT code, 4 runs (108 atoms): 210 to 555 s each on 4 vCPUs (AMD EPYC 9755).", "single point with r²SCAN, then the RPA, in our DFT code, 2 runs (109 atoms): 39 to 40 s each on one H100."]}